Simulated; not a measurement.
{"material": "amorphous Ti₀.₈La₀.₂O₁.₁₆N₀.₅ on 4H-SiC", "family": "amorphous insulators on GaN and silicon carbide", "design": {"channel": "4H-SiC", "host": "Ti", "guest": "La", "share": 0.2, "nitrogen": 0.3}, "what": "one periodic stack of amorphous Ti₀.₈La₀.₂O₁.₁₆N₀.₅ and 4H-SiC(0001), with two interfaces", "formula": "La7Ti29C120H24N21O49Si120", "method": "Quenched from the melt with the learned potential PET-MAD, and partly relaxed in r²SCAN with the channel's inner planes held. The barriers use this stack's line-up, HSE06 edges for the channel, and dielectric-dependent PBE0 edges for the vibrating glass. The channel is two mirrored halves, whose backs are capped with hydrogen and face each other across a gap.", "check_against_measurements": {"summary": "Barriers for holes were compared with 18 photoemission values from three groups, mostly of simple oxides on GaN. A change of insulator within one group's values was 0.63 eV off, against 1.03 eV for predicting no change, but among the metal oxides alone it was hardly better than predicting no change. Barriers for electrons failed the same check (1.6 eV off, no better than no change), and oxynitrides, the interface's own dipole and the other properties are unchecked.", "properties": {"barrier for holes": {"bar": "missed, with an error in a change of 0.63 eV, where 0.5 was allowed and predicting no change gives 1.03", "least_change_taken_as_resolved": "0.65 eV"}}, "failed": {"barrier for electrons": "an error in a change of 1.63 eV, against a bar of 0.50 and 1.60 for predicting no change"}}, "known_limit": "Against 12 measured cases on GaN and SiC, ten of this method's conduction edges were within about 0.8 eV, as often high as low. MgO's was about 3 eV too low, and that of an oxide of Al and Ti 1.5 eV too high. So a change in the barrier for electrons between insulators was no better than predicting none.", "caveats": ["By our own rule, a cell is partly crystallised if its cations' strongest Bragg peak is over half a perfect crystal's. Glassy ones have 0.15 to 0.4 of it, and some lie between.", "The hybrid's gaps of these glasses can miss those of real films by about 2 eV either way. Silica's is 9.9 eV against a measured 8.9 (Afanas'ev and Stesmans, 2000), and MgO's barriers on GaN are 2.3 eV for holes and 0.1 for electrons, against a measured 1.2 and 2.8 (Supardan and colleagues, 2019)."], "quench_ps": 13.8, "partly_crystallised": false, "strongest_bragg_peak_of_the_cations": 0.265, "barriers_ev": {"electrons": -0.665, "holes": 0.909}, "r2scan_gap_at_one_k_point_ev": 1.803, "largest_force_left_ev_angstrom": 0.056, "structure_from_learned_potential": {"lattice_angstrom": [[9.228, 5.328, 0.0], [-9.228, 5.328, 0.0], [0.0, 0.0, 43.266]], "sites_fractional": [["Si", 0.002, 0.4998, 0.6338], ["Si", 0.1652, 0.8295, 0.6361], ["Si", 0.9992, 0.0019, 0.6349], ["Si", 0.1632, 0.3321, 0.6328], ["Si", 0.334, 0.6651, 0.633], ["Si", 0.3311, 0.1644, 0.6355], ["Si", 0.4995, 0.5002, 0.6323], ["Si", 0.6687, 0.8337, 0.6337], ["Si", 0.5018, 0.0028, 0.6343], ["Si", 0.6655, 0.3336, 0.632], ["Si", 0.8341, 0.6657, 0.634], ["Si", 0.8323, 0.1669, 0.6332], ["C", 0.1677, 0.6664, 0.6194], ["C", 0.3318, 0.9972, 0.6205], ["C", 0.1658, 0.1661, 0.6197], ["C", 0.3319, 0.4984, 0.6185], ["C", 0.501, 0.834, 0.62], ["C", 0.4972, 0.3319, 0.6189], ["C", 0.6683, 0.6671, 0.6186], ["C", 0.833, 1.0, 0.6191], ["C", 0.6661, 0.1667, 0.6183], ["C", 0.8355, 0.5006, 0.619], ["C", 0.0009, 0.8342, 0.6204], ["C", 0.9982, 0.3333, 0.6184], ["Si", 0.1668, 0.6669, 0.5755], ["Si", 0.3327, 0.9992, 0.5762], ["Si", 0.1665, 0.1663, 0.5757], ["Si", 0.3329, 0.4995, 0.575], ["Si", 0.5002, 0.8337, 0.5756], ["Si", 0.4989, 0.3326, 0.5753], ["Si", 0.6674, 0.667, 0.5752], ["Si", 0.8334, 0.9998, 0.5754], ["Si", 0.6664, 0.1664, 0.5751], ["Si", 0.834, 0.5003, 0.5753], ["Si", 0.0004, 0.8338, 0.576], ["Si", 0.9994, 0.3334, 0.5751], ["C", 0.1667, 0.5, 0.5608], ["C", 0.3333, 0.8333, 0.5608], ["C", 0.1667, 1.0, 0.5608], ["C", 0.3333, 0.3333, 0.5608], ["C", 0.5, 0.6667, 0.5608], ["C", 0.5, 0.1667, 0.5608], ["C", 0.6667, 0.5, 0.5608], ["C", 0.8333, 0.8333, 0.5608], ["C", 0.6667, 1.0, 0.5608], ["C", 0.8333, 0.3333, 0.5608], ["C", 0.0, 0.6667, 0.5608], ["C", 0.0, 0.1667, 0.5608], ["Si", 0.1667, 0.5, 0.517], ["Si", 0.3333, 0.8333, 0.517], ["Si", 0.1667, 1.0, 0.517], ["Si", 0.3333, 0.3333, 0.517], ["Si", 0.5, 0.6667, 0.517], ["Si", 0.5, 0.1667, 0.517], ["Si", 0.6667, 0.5, 0.517], ["Si", 0.8333, 0.8333, 0.517], ["Si", 0.6667, 1.0, 0.517], ["Si", 0.8333, 0.3333, 0.517], ["Si", 0.0, 0.6667, 0.517], ["Si", 0.0, 0.1667, 0.517], ["C", 0.1667, 0.6667, 0.5024], ["C", 0.3333, 0.0, 0.5024], ["C", 0.1667, 0.1667, 0.5024], ["C", 0.3333, 0.5, 0.5024], ["C", 0.5, 0.8333, 0.5024], ["C", 0.5, 0.3333, 0.5024], ["C", 0.6667, 0.6667, 0.5024], ["C", 0.8333, 0.0, 0.5024], ["C", 0.6667, 0.1667, 0.5024], ["C", 0.8333, 0.5, 0.5024], ["C", 0.0, 0.8333, 0.5024], ["C", 0.0, 0.3333, 0.5024], ["Si", 0.1667, 0.6667, 0.4588], ["Si", 0.3333, 0.0, 0.4588], ["Si", 0.1667, 0.1667, 0.4588], ["Si", 0.3333, 0.5, 0.4588], ["Si", 0.5, 0.8333, 0.4588], ["Si", 0.5, 0.3333, 0.4588], ["Si", 0.6667, 0.6667, 0.4588], ["Si", 0.8333, 0.0, 0.4588], ["Si", 0.6667, 0.1667, 0.4588], ["Si", 0.8333, 0.5, 0.4588], ["Si", 0.0, 0.8333, 0.4588], ["Si", 0.0, 0.3333, 0.4588], ["C", 1.0, 0.5, 0.4444], ["C", 0.1667, 0.8333, 0.4444], ["C", 0.0, 0.0, 0.4444], ["C", 0.1667, 0.3333, 0.4444], ["C", 0.3333, 0.6667, 0.4444], ["C", 0.3333, 0.1667, 0.4444], ["C", 0.5, 0.5, 0.4444], ["C", 0.6667, 0.8333, 0.4444], ["C", 0.5, 1.0, 0.4444], ["C", 0.6667, 0.3333, 0.4444], ["C", 0.8333, 0.6667, 0.4444], ["C", 0.8333, 0.1667, 0.4444], ["Si", 1.0, 0.5, 0.4006], ["Si", 0.1667, 0.8333, 0.4006], ["Si", 0.0, 0.0, 0.4006], ["Si", 0.1667, 0.3333, 0.4006], ["Si", 0.3333, 0.6667, 0.4006], ["Si", 0.3333, 0.1667, 0.4006], ["Si", 0.5, 0.5, 0.4006], ["Si", 0.6667, 0.8333, 0.4006], ["Si", 0.5, 1.0, 0.4006], ["Si", 0.6667, 0.3333, 0.4006], ["Si", 0.8333, 0.6667, 0.4006], ["Si", 0.8333, 0.1667, 0.4006], ["C", 0.1667, 0.6667, 0.386], ["C", 0.3333, 0.0, 0.386], ["C", 0.1667, 0.1667, 0.386], ["C", 0.3333, 0.5, 0.386], ["C", 0.5, 0.8333, 0.386], ["C", 0.5, 0.3333, 0.386], ["C", 0.6667, 0.6667, 0.386], ["C", 0.8333, 0.0, 0.386], ["C", 0.6667, 0.1667, 0.386], ["C", 0.8333, 0.5, 0.386], ["C", 0.0, 0.8333, 0.386], ["C", 0.0, 0.3333, 0.386], ["H", 0.1667, 0.6667, 0.3613], ["H", 0.3333, 0.0, 0.3613], ["H", 0.1667, 0.1667, 0.3613], ["H", 0.3333, 0.5, 0.3613], ["H", 0.5, 0.8333, 0.3613], ["H", 0.5, 0.3333, 0.3613], ["H", 0.6667, 0.6667, 0.3613], ["H", 0.8333, 0.0, 0.3613], ["H", 0.6667, 0.1667, 0.3613], ["H", 0.8333, 0.5, 0.3613], ["H", 0.0, 0.8333, 0.3613], ["H", 0.0, 0.3333, 0.3613], ["Si", 0.9989, 0.4986, 0.0011], ["Si", 0.1601, 0.8315, 0.0002], ["Si", 0.9995, 0.9979, 0.0], ["Si", 0.1671, 0.3342, 0.9991], ["Si", 0.3298, 0.6686, 0.9996], ["Si", 0.3362, 0.1677, 0.9964], ["Si", 0.4971, 0.5052, 0.9999], ["Si", 0.6621, 0.8309, 0.0005], ["Si", 0.5054, 0.0013, 0.0002], ["Si", 0.6712, 0.3334, 0.0003], ["Si", 0.8319, 0.6674, 0.0002], ["Si", 0.8356, 0.166, 0.0009], ["C", 0.1641, 0.6667, 0.0146], ["C", 0.3344, 0.0002, 0.0126], ["C", 0.1683, 0.1665, 0.0129], ["C", 0.3309, 0.5015, 0.0144], ["C", 0.4979, 0.8325, 0.015], ["C", 0.5015, 0.3361, 0.0124], ["C", 0.6653, 0.6669, 0.0145], ["C", 0.8319, 0.9974, 0.0143], ["C", 0.6689, 0.1675, 0.0152], ["C", 0.8336, 0.5014, 0.0147], ["C", 0.9967, 0.8329, 0.0156], ["C", 0.0008, 0.3328, 0.015], ["Si", 0.1664, 0.6667, 0.0582], ["Si", 0.3335, 0.0004, 0.0573], ["Si", 0.1674, 0.1666, 0.0573], ["Si", 0.3328, 0.5002, 0.058], ["Si", 0.4994, 0.8331, 0.0584], ["Si", 0.4998, 0.3336, 0.0573], ["Si", 0.6664, 0.6668, 0.0583], ["Si", 0.8331, 0.9993, 0.0582], ["Si", 0.667, 0.1668, 0.0585], ["Si", 0.8335, 0.5005, 0.0583], ["Si", 0.9994, 0.8334, 0.0585], ["Si", 0.0004, 0.3333, 0.0583], ["C", 0.1667, 0.5, 0.0726], ["C", 0.3333, 0.8333, 0.0726], ["C", 0.1667, 1.0, 0.0726], ["C", 0.3333, 0.3333, 0.0726], ["C", 0.5, 0.6667, 0.0726], ["C", 0.5, 0.1667, 0.0726], ["C", 0.6667, 0.5, 0.0726], ["C", 0.8333, 0.8333, 0.0726], ["C", 0.6667, 1.0, 0.0726], ["C", 0.8333, 0.3333, 0.0726], ["C", 0.0, 0.6667, 0.0726], ["C", 0.0, 0.1667, 0.0726], ["Si", 0.1667, 0.5, 0.1164], ["Si", 0.3333, 0.8333, 0.1164], ["Si", 0.1667, 1.0, 0.1164], ["Si", 0.3333, 0.3333, 0.1164], ["Si", 0.5, 0.6667, 0.1164], ["Si", 0.5, 0.1667, 0.1164], ["Si", 0.6667, 0.5, 0.1164], ["Si", 0.8333, 0.8333, 0.1164], ["Si", 0.6667, 1.0, 0.1164], ["Si", 0.8333, 0.3333, 0.1164], ["Si", 0.0, 0.6667, 0.1164], ["Si", 0.0, 0.1667, 0.1164], ["C", 0.1667, 0.6667, 0.131], ["C", 0.3333, 0.0, 0.131], ["C", 0.1667, 0.1667, 0.131], ["C", 0.3333, 0.5, 0.131], ["C", 0.5, 0.8333, 0.131], ["C", 0.5, 0.3333, 0.131], ["C", 0.6667, 0.6667, 0.131], ["C", 0.8333, 0.0, 0.131], ["C", 0.6667, 0.1667, 0.131], ["C", 0.8333, 0.5, 0.131], ["C", 0.0, 0.8333, 0.131], ["C", 0.0, 0.3333, 0.131], ["Si", 0.1667, 0.6667, 0.1746], ["Si", 0.3333, 0.0, 0.1746], ["Si", 0.1667, 0.1667, 0.1746], ["Si", 0.3333, 0.5, 0.1746], ["Si", 0.5, 0.8333, 0.1746], ["Si", 0.5, 0.3333, 0.1746], ["Si", 0.6667, 0.6667, 0.1746], ["Si", 0.8333, 0.0, 0.1746], ["Si", 0.6667, 0.1667, 0.1746], ["Si", 0.8333, 0.5, 0.1746], ["Si", 0.0, 0.8333, 0.1746], ["Si", 0.0, 0.3333, 0.1746], ["C", 1.0, 0.5, 0.189], ["C", 0.1667, 0.8333, 0.189], ["C", 0.0, 0.0, 0.189], ["C", 0.1667, 0.3333, 0.189], ["C", 0.3333, 0.6667, 0.189], ["C", 0.3333, 0.1667, 0.189], ["C", 0.5, 0.5, 0.189], ["C", 0.6667, 0.8333, 0.189], ["C", 0.5, 1.0, 0.189], ["C", 0.6667, 0.3333, 0.189], ["C", 0.8333, 0.6667, 0.189], ["C", 0.8333, 0.1667, 0.189], ["Si", 1.0, 0.5, 0.2328], ["Si", 0.1667, 0.8333, 0.2328], ["Si", 0.0, 0.0, 0.2328], ["Si", 0.1667, 0.3333, 0.2328], ["Si", 0.3333, 0.6667, 0.2328], ["Si", 0.3333, 0.1667, 0.2328], ["Si", 0.5, 0.5, 0.2328], ["Si", 0.6667, 0.8333, 0.2328], ["Si", 0.5, 1.0, 0.2328], ["Si", 0.6667, 0.3333, 0.2328], ["Si", 0.8333, 0.6667, 0.2328], ["Si", 0.8333, 0.1667, 0.2328], ["C", 0.1667, 0.6667, 0.2474], ["C", 0.3333, 0.0, 0.2474], ["C", 0.1667, 0.1667, 0.2474], ["C", 0.3333, 0.5, 0.2474], ["C", 0.5, 0.8333, 0.2474], ["C", 0.5, 0.3333, 0.2474], ["C", 0.6667, 0.6667, 0.2474], ["C", 0.8333, 0.0, 0.2474], ["C", 0.6667, 0.1667, 0.2474], ["C", 0.8333, 0.5, 0.2474], ["C", 0.0, 0.8333, 0.2474], ["C", 0.0, 0.3333, 0.2474], ["H", 0.1667, 0.6667, 0.2721], ["H", 0.3333, 0.0, 0.2721], ["H", 0.1667, 0.1667, 0.2721], ["H", 0.3333, 0.5, 0.2721], ["H", 0.5, 0.8333, 0.2721], ["H", 0.5, 0.3333, 0.2721], ["H", 0.6667, 0.6667, 0.2721], ["H", 0.8333, 0.0, 0.2721], ["H", 0.6667, 0.1667, 0.2721], ["H", 0.8333, 0.5, 0.2721], ["H", 0.0, 0.8333, 0.2721], ["H", 0.0, 0.3333, 0.2721], ["O", 0.0081, 0.3634, 0.9138], ["Ti", 0.3885, 0.184, 0.8659], ["O", 0.9198, 0.8544, 0.7837], ["La", 0.5543, 0.3899, 0.9277], ["N", 0.9844, 0.0072, 0.6749], ["O", 0.495, 0.5278, 0.9617], ["O", 0.3808, 0.8456, 0.7388], ["La", 0.6292, 0.0118, 0.7597], ["N", 0.1079, 0.3242, 0.7254], ["O", 0.0201, 0.4547, 0.7933], ["Ti", 0.8421, 0.3175, 0.9359], ["N", 0.5642, 0.2958, 0.8459], ["O", 0.354, 0.574, 0.7247], ["N", 0.3231, 0.6709, 0.9597], ["N", 0.4873, 0.1523, 0.8954], ["O", 0.6413, 0.8243, 0.9621], ["O", 0.9216, 0.9285, 0.854], ["Ti", 0.9572, 0.5861, 0.8832], ["N", 0.5102, 0.5181, 0.6721], ["Ti", 0.9615, 0.1586, 0.6996], ["La", 0.2885, 0.0107, 0.7133], ["La", 0.9302, 0.6071, 0.8014], ["N", 0.8337, 0.6572, 0.6743], ["N", 0.65, 0.8333, 0.8507], ["O", 0.7989, 0.492, 0.724], ["Ti", 0.1768, 0.4923, 0.7], ["N", 0.5664, 0.6128, 0.8984], ["Ti", 0.9934, 0.0454, 0.7673], ["Ti", 0.4719, 0.6951, 0.8163], ["O", 0.722, 0.297, 0.7826], ["Ti", 0.3811, 0.4956, 0.8739], ["Ti", 0.8155, 0.0314, 0.8359], ["O", 0.1274, 0.9789, 0.9069], ["O", 0.8229, 0.0473, 0.7953], ["O", 0.1454, 0.3336, 0.6705], ["Ti", 0.6434, 0.3908, 0.7559], ["La", 0.3141, 0.3648, 0.7606], ["N", 0.4524, 0.013, 0.7984], ["O", 0.5171, 0.0218, 0.6725], ["O", 0.3047, 0.5402, 0.9094], ["O", 0.993, 0.9862, 0.9616], ["N", 0.6756, 0.0971, 0.8481], ["Ti", 0.257, 0.6829, 0.7575], ["O", 0.3346, 0.3103, 0.8868], ["O", 0.9739, 0.1986, 0.8503], ["O", 0.6923, 0.3344, 0.9625], ["Ti", 0.5419, 0.9088, 0.8661], ["O", 0.02, 0.5129, 0.6722], ["N", 0.6607, 0.3348, 0.6717], ["O", 0.069, 0.2534, 0.7823], ["Ti", 0.6531, 0.4827, 0.6942], ["O", 0.7241, 0.1523, 0.9099], ["Ti", 0.7424, 0.7824, 0.8851], ["N", 0.7067, 0.5647, 0.7776], ["O", 0.8051, 0.9396, 0.9117], ["N", 0.3846, 0.7902, 0.8407], ["Ti", 0.977, 0.6397, 0.7014], ["Ti", 0.0477, 0.882, 0.869], ["O", 0.3273, 0.599, 0.7861], ["O", 0.3513, 0.1742, 0.9586], ["Ti", 0.7387, 0.7401, 0.7644], ["O", 0.8307, 0.2171, 0.7313], ["Ti", 0.295, 0.8818, 0.8196], ["N", 0.0889, 0.5595, 0.7318], ["O", 0.9129, 0.4331, 0.8508], ["O", 0.1737, 0.1007, 0.7524], ["O", 0.1664, 0.3367, 0.9615], ["Ti", 0.6939, 0.0023, 0.9367], ["Ti", 0.6687, 0.185, 0.6929], ["O", 0.0448, 0.7247, 0.8476], ["O", 0.53, 0.0054, 0.9624], ["O", 0.4694, 0.5439, 0.8351], ["O", 0.6058, 0.7786, 0.783], ["Ti", 0.9896, 0.3488, 0.7544], ["N", 0.8711, 0.982, 0.732], ["N", 0.119, 0.6669, 0.9073], ["O", 0.9922, 0.4838, 0.9629], ["O", 0.1546, 0.8119, 0.6742], ["O", 0.5587, 0.1539, 0.728], ["O", 0.5146, 0.3917, 0.7267], ["O", 0.4729, 0.2839, 0.7823], ["Ti", 0.8659, 0.8484, 0.6996], ["O", 0.995, 0.7976, 0.7221], ["N", 0.8351, 0.1586, 0.961], ["O", 0.6697, 0.6921, 0.7218], ["La", 0.3328, 0.9351, 0.9279], ["O", 0.1802, 0.7623, 0.787], ["Ti", 0.5581, 0.2085, 0.807], ["Ti", 0.0397, 0.3757, 0.8323], ["Ti", 0.509, 0.6609, 0.6947], ["O", 0.6677, 0.8241, 0.6721], ["O", 0.3404, 0.6528, 0.6712], ["Ti", 0.6797, 0.2459, 0.8728], ["O", 0.8292, 0.674, 0.9621], ["O", 0.2495, 0.0012, 0.8477], ["O", 0.208, 0.4673, 0.851], ["O", 0.5133, 0.8544, 0.9101], ["O", 0.324, 0.154, 0.6727], ["N", 0.8923, 0.7258, 0.8948], ["N", 0.1311, 0.8241, 0.9612], ["La", 0.0766, 0.1795, 0.9216], ["Ti", 0.1534, 0.5478, 0.9322], ["N", 0.8293, 0.1695, 0.6729], ["Ti", 0.9855, 0.8223, 0.9394], ["Ti", 0.4738, 0.6706, 0.9346], ["O", 0.7814, 0.4173, 0.9035]]}, "structure_after_r2scan": {"lattice_angstrom": [[9.228, 5.328, 0.0], [-9.228, 5.328, 0.0], [0.0, 0.0, 43.266]], "sites_fractional": [["Si", 0.0034, 0.4998, 0.6335], ["Si", 0.1658, 0.8293, 0.6353], ["Si", 0.9995, 0.002, 0.6342], ["Si", 0.1633, 0.3314, 0.6325], ["Si", 0.3345, 0.6649, 0.6328], ["Si", 0.3315, 0.1645, 0.6351], ["Si", 0.5002, 0.5004, 0.6321], ["Si", 0.6688, 0.8335, 0.6331], ["Si", 0.501, 0.0019, 0.6337], ["Si", 0.6657, 0.3333, 0.6316], ["Si", 0.8346, 0.6657, 0.6334], ["Si", 0.8331, 0.1666, 0.633], ["C", 0.1685, 0.6664, 0.6191], ["C", 0.332, 0.9974, 0.6201], ["C", 0.1666, 0.1663, 0.6193], ["C", 0.3321, 0.4981, 0.6185], ["C", 0.5011, 0.8339, 0.6198], ["C", 0.4976, 0.3319, 0.6187], ["C", 0.6687, 0.6673, 0.6184], ["C", 0.833, 0.9998, 0.6187], ["C", 0.6663, 0.1662, 0.6183], ["C", 0.836, 0.5002, 0.6189], ["C", 0.0015, 0.8343, 0.62], ["C", 0.9987, 0.3331, 0.6182], ["Si", 0.1671, 0.6668, 0.5754], ["Si", 0.3327, 0.9991, 0.576], ["Si", 0.1666, 0.1663, 0.5756], ["Si", 0.3329, 0.4993, 0.575], ["Si", 0.5001, 0.8336, 0.5755], ["Si", 0.4989, 0.3327, 0.5752], ["Si", 0.6675, 0.6669, 0.5751], ["Si", 0.8333, 0.9998, 0.5752], ["Si", 0.6666, 0.1664, 0.575], ["Si", 0.8342, 0.5002, 0.5752], ["Si", 0.0004, 0.8337, 0.5758], ["Si", 0.9994, 0.3333, 0.575], ["C", 0.1667, 0.5, 0.5608], ["C", 0.3333, 0.8333, 0.5608], ["C", 0.1667, 1.0, 0.5608], ["C", 0.3333, 0.3333, 0.5608], ["C", 0.5, 0.6667, 0.5608], ["C", 0.5, 0.1667, 0.5608], ["C", 0.6667, 0.5, 0.5608], ["C", 0.8333, 0.8333, 0.5608], ["C", 0.6667, 1.0, 0.5608], ["C", 0.8333, 0.3333, 0.5608], ["C", 0.0, 0.6667, 0.5608], ["C", 0.0, 0.1667, 0.5608], ["Si", 0.1667, 0.5, 0.517], ["Si", 0.3333, 0.8333, 0.517], ["Si", 0.1667, 1.0, 0.517], ["Si", 0.3333, 0.3333, 0.517], ["Si", 0.5, 0.6667, 0.517], ["Si", 0.5, 0.1667, 0.517], ["Si", 0.6667, 0.5, 0.517], ["Si", 0.8333, 0.8333, 0.517], ["Si", 0.6667, 1.0, 0.517], ["Si", 0.8333, 0.3333, 0.517], ["Si", 0.0, 0.6667, 0.517], ["Si", 0.0, 0.1667, 0.517], ["C", 0.1667, 0.6667, 0.5024], ["C", 0.3333, 0.0, 0.5024], ["C", 0.1667, 0.1667, 0.5024], ["C", 0.3333, 0.5, 0.5024], ["C", 0.5, 0.8333, 0.5024], ["C", 0.5, 0.3333, 0.5024], ["C", 0.6667, 0.6667, 0.5024], ["C", 0.8333, 0.0, 0.5024], ["C", 0.6667, 0.1667, 0.5024], ["C", 0.8333, 0.5, 0.5024], ["C", 0.0, 0.8333, 0.5024], ["C", 0.0, 0.3333, 0.5024], ["Si", 0.1667, 0.6667, 0.4588], ["Si", 0.3333, 0.0, 0.4588], ["Si", 0.1667, 0.1667, 0.4588], ["Si", 0.3333, 0.5, 0.4588], ["Si", 0.5, 0.8333, 0.4588], ["Si", 0.5, 0.3333, 0.4588], ["Si", 0.6667, 0.6667, 0.4588], ["Si", 0.8333, 0.0, 0.4588], ["Si", 0.6667, 0.1667, 0.4588], ["Si", 0.8333, 0.5, 0.4588], ["Si", 0.0, 0.8333, 0.4588], ["Si", 0.0, 0.3333, 0.4588], ["C", 1.0, 0.5, 0.4444], ["C", 0.1667, 0.8333, 0.4444], ["C", 0.0, 0.0, 0.4444], ["C", 0.1667, 0.3333, 0.4444], ["C", 0.3333, 0.6667, 0.4444], ["C", 0.3333, 0.1667, 0.4444], ["C", 0.5, 0.5, 0.4444], ["C", 0.6667, 0.8333, 0.4444], ["C", 0.5, 1.0, 0.4444], ["C", 0.6667, 0.3333, 0.4444], ["C", 0.8333, 0.6667, 0.4444], ["C", 0.8333, 0.1667, 0.4444], ["Si", 1.0, 0.5, 0.4006], ["Si", 0.1667, 0.8333, 0.4006], ["Si", 0.0, 0.0, 0.4006], ["Si", 0.1667, 0.3333, 0.4006], ["Si", 0.3333, 0.6667, 0.4006], ["Si", 0.3333, 0.1667, 0.4006], ["Si", 0.5, 0.5, 0.4006], ["Si", 0.6667, 0.8333, 0.4006], ["Si", 0.5, 1.0, 0.4006], ["Si", 0.6667, 0.3333, 0.4006], ["Si", 0.8333, 0.6667, 0.4006], ["Si", 0.8333, 0.1667, 0.4006], ["C", 0.1667, 0.6667, 0.386], ["C", 0.3333, 0.0, 0.386], ["C", 0.1667, 0.1667, 0.386], ["C", 0.3333, 0.5, 0.386], ["C", 0.5, 0.8333, 0.386], ["C", 0.5, 0.3333, 0.386], ["C", 0.6667, 0.6667, 0.386], ["C", 0.8333, 0.0, 0.386], ["C", 0.6667, 0.1667, 0.386], ["C", 0.8333, 0.5, 0.386], ["C", 0.0, 0.8333, 0.386], ["C", 0.0, 0.3333, 0.386], ["H", 0.1667, 0.6667, 0.3613], ["H", 0.3333, 0.0, 0.3613], ["H", 0.1667, 0.1667, 0.3613], ["H", 0.3333, 0.5, 0.3613], ["H", 0.5, 0.8333, 0.3613], ["H", 0.5, 0.3333, 0.3613], ["H", 0.6667, 0.6667, 0.3613], ["H", 0.8333, 0.0, 0.3613], ["H", 0.6667, 0.1667, 0.3613], ["H", 0.8333, 0.5, 0.3613], ["H", 0.0, 0.8333, 0.3613], ["H", 0.0, 0.3333, 0.3613], ["Si", 0.9987, 0.4983, 0.0011], ["Si", 0.1598, 0.8313, 0.0002], ["Si", 0.9993, 0.9982, 0.0003], ["Si", 0.1668, 0.3342, 0.9992], ["Si", 0.3299, 0.6683, 0.9997], ["Si", 0.336, 0.168, 0.9965], ["Si", 0.4973, 0.505, 0.0003], ["Si", 0.662, 0.8305, 0.0008], ["Si", 0.5054, 0.0009, 0.0004], ["Si", 0.6714, 0.3333, 0.0006], ["Si", 0.8317, 0.6674, 0.0004], ["Si", 0.8355, 0.1658, 0.0012], ["C", 0.1639, 0.6664, 0.0146], ["C", 0.3344, 0.0002, 0.0125], ["C", 0.1682, 0.1666, 0.013], ["C", 0.331, 0.5011, 0.0146], ["C", 0.4981, 0.8324, 0.0152], ["C", 0.5017, 0.336, 0.0125], ["C", 0.6654, 0.6667, 0.0148], ["C", 0.8319, 0.9972, 0.0144], ["C", 0.6686, 0.1672, 0.0153], ["C", 0.8338, 0.5015, 0.0147], ["C", 0.9968, 0.833, 0.0157], ["C", 0.0007, 0.3329, 0.0151], ["Si", 0.1663, 0.6666, 0.0582], ["Si", 0.3334, 0.0001, 0.0573], ["Si", 0.1673, 0.1666, 0.0574], ["Si", 0.3327, 0.5002, 0.0581], ["Si", 0.4993, 0.8328, 0.0584], ["Si", 0.5, 0.3337, 0.0574], ["Si", 0.6665, 0.6668, 0.0583], ["Si", 0.833, 0.9992, 0.0582], ["Si", 0.667, 0.1667, 0.0585], ["Si", 0.8335, 0.5005, 0.0583], ["Si", 0.9993, 0.8332, 0.0586], ["Si", 0.0003, 0.3331, 0.0583], ["C", 0.1667, 0.5, 0.0726], ["C", 0.3333, 0.8333, 0.0726], ["C", 0.1667, 1.0, 0.0726], ["C", 0.3333, 0.3333, 0.0726], ["C", 0.5, 0.6667, 0.0726], ["C", 0.5, 0.1667, 0.0726], ["C", 0.6667, 0.5, 0.0726], ["C", 0.8333, 0.8333, 0.0726], ["C", 0.6667, 1.0, 0.0726], ["C", 0.8333, 0.3333, 0.0726], ["C", 0.0, 0.6667, 0.0726], ["C", 0.0, 0.1667, 0.0726], ["Si", 0.1667, 0.5, 0.1164], ["Si", 0.3333, 0.8333, 0.1164], ["Si", 0.1667, 1.0, 0.1164], ["Si", 0.3333, 0.3333, 0.1164], ["Si", 0.5, 0.6667, 0.1164], ["Si", 0.5, 0.1667, 0.1164], ["Si", 0.6667, 0.5, 0.1164], ["Si", 0.8333, 0.8333, 0.1164], ["Si", 0.6667, 1.0, 0.1164], ["Si", 0.8333, 0.3333, 0.1164], ["Si", 0.0, 0.6667, 0.1164], ["Si", 0.0, 0.1667, 0.1164], ["C", 0.1667, 0.6667, 0.131], ["C", 0.3333, 0.0, 0.131], ["C", 0.1667, 0.1667, 0.131], ["C", 0.3333, 0.5, 0.131], ["C", 0.5, 0.8333, 0.131], ["C", 0.5, 0.3333, 0.131], ["C", 0.6667, 0.6667, 0.131], ["C", 0.8333, 0.0, 0.131], ["C", 0.6667, 0.1667, 0.131], ["C", 0.8333, 0.5, 0.131], ["C", 0.0, 0.8333, 0.131], ["C", 0.0, 0.3333, 0.131], ["Si", 0.1667, 0.6667, 0.1746], ["Si", 0.3333, 0.0, 0.1746], ["Si", 0.1667, 0.1667, 0.1746], ["Si", 0.3333, 0.5, 0.1746], ["Si", 0.5, 0.8333, 0.1746], ["Si", 0.5, 0.3333, 0.1746], ["Si", 0.6667, 0.6667, 0.1746], ["Si", 0.8333, 0.0, 0.1746], ["Si", 0.6667, 0.1667, 0.1746], ["Si", 0.8333, 0.5, 0.1746], ["Si", 0.0, 0.8333, 0.1746], ["Si", 0.0, 0.3333, 0.1746], ["C", 1.0, 0.5, 0.189], ["C", 0.1667, 0.8333, 0.189], ["C", 0.0, 0.0, 0.189], ["C", 0.1667, 0.3333, 0.189], ["C", 0.3333, 0.6667, 0.189], ["C", 0.3333, 0.1667, 0.189], ["C", 0.5, 0.5, 0.189], ["C", 0.6667, 0.8333, 0.189], ["C", 0.5, 1.0, 0.189], ["C", 0.6667, 0.3333, 0.189], ["C", 0.8333, 0.6667, 0.189], ["C", 0.8333, 0.1667, 0.189], ["Si", 1.0, 0.5, 0.2328], ["Si", 0.1667, 0.8333, 0.2328], ["Si", 0.0, 0.0, 0.2328], ["Si", 0.1667, 0.3333, 0.2328], ["Si", 0.3333, 0.6667, 0.2328], ["Si", 0.3333, 0.1667, 0.2328], ["Si", 0.5, 0.5, 0.2328], ["Si", 0.6667, 0.8333, 0.2328], ["Si", 0.5, 1.0, 0.2328], ["Si", 0.6667, 0.3333, 0.2328], ["Si", 0.8333, 0.6667, 0.2328], ["Si", 0.8333, 0.1667, 0.2328], ["C", 0.1667, 0.6667, 0.2474], ["C", 0.3333, 0.0, 0.2474], ["C", 0.1667, 0.1667, 0.2474], ["C", 0.3333, 0.5, 0.2474], ["C", 0.5, 0.8333, 0.2474], ["C", 0.5, 0.3333, 0.2474], ["C", 0.6667, 0.6667, 0.2474], ["C", 0.8333, 0.0, 0.2474], ["C", 0.6667, 0.1667, 0.2474], ["C", 0.8333, 0.5, 0.2474], ["C", 0.0, 0.8333, 0.2474], ["C", 0.0, 0.3333, 0.2474], ["H", 0.1667, 0.6667, 0.2721], ["H", 0.3333, 0.0, 0.2721], ["H", 0.1667, 0.1667, 0.2721], ["H", 0.3333, 0.5, 0.2721], ["H", 0.5, 0.8333, 0.2721], ["H", 0.5, 0.3333, 0.2721], ["H", 0.6667, 0.6667, 0.2721], ["H", 0.8333, 0.0, 0.2721], ["H", 0.6667, 0.1667, 0.2721], ["H", 0.8333, 0.5, 0.2721], ["H", 0.0, 0.8333, 0.2721], ["H", 0.0, 0.3333, 0.2721], ["O", 0.0071, 0.3599, 0.9141], ["Ti", 0.3857, 0.1783, 0.8664], ["O", 0.9368, 0.8633, 0.7837], ["La", 0.5492, 0.3826, 0.929], ["N", 0.9845, 0.0075, 0.6742], ["O", 0.4952, 0.5266, 0.9621], ["O", 0.3978, 0.8455, 0.7385], ["La", 0.6408, 0.0177, 0.7609], ["N", 0.1143, 0.3244, 0.7243], ["O", 0.0309, 0.4414, 0.7953], ["Ti", 0.8425, 0.3175, 0.9364], ["N", 0.5609, 0.2917, 0.8467], ["O", 0.3569, 0.5749, 0.7243], ["N", 0.3221, 0.671, 0.9597], ["N", 0.4852, 0.144, 0.8956], ["O", 0.6417, 0.8228, 0.9624], ["O", 0.9302, 0.934, 0.8545], ["Ti", 0.9582, 0.5861, 0.8837], ["N", 0.5136, 0.5193, 0.672], ["Ti", 0.9683, 0.16, 0.6984], ["La", 0.2999, 0.0068, 0.7114], ["La", 0.9452, 0.6051, 0.8007], ["N", 0.8357, 0.6578, 0.6738], ["N", 0.6597, 0.8349, 0.8509], ["O", 0.8065, 0.4943, 0.7227], ["Ti", 0.1788, 0.4943, 0.6995], ["N", 0.5706, 0.615, 0.8999], ["Ti", 0.0158, 0.0476, 0.765], ["Ti", 0.4834, 0.6942, 0.8158], ["O", 0.7331, 0.3101, 0.7829], ["Ti", 0.3874, 0.4962, 0.8745], ["Ti", 0.8252, 0.0369, 0.8368], ["O", 0.1323, 0.9792, 0.9065], ["O", 0.8283, 0.0538, 0.7968], ["O", 0.1438, 0.3301, 0.6701], ["Ti", 0.6597, 0.4039, 0.7554], ["La", 0.3247, 0.3662, 0.7586], ["N", 0.4598, 0.0273, 0.7965], ["O", 0.5148, 0.0201, 0.672], ["O", 0.308, 0.5349, 0.9107], ["O", 0.9943, 0.9869, 0.9618], ["N", 0.6807, 0.0967, 0.8492], ["Ti", 0.2732, 0.6811, 0.7565], ["O", 0.3374, 0.3087, 0.8869], ["O", 0.9856, 0.2045, 0.8518], ["O", 0.6925, 0.3329, 0.9627], ["Ti", 0.5492, 0.9073, 0.866], ["O", 0.0223, 0.5124, 0.672], ["N", 0.6607, 0.3335, 0.6714], ["O", 0.0827, 0.2401, 0.7795], ["Ti", 0.6567, 0.4829, 0.6932], ["O", 0.7218, 0.1502, 0.9107], ["Ti", 0.7481, 0.7843, 0.8862], ["N", 0.7288, 0.5777, 0.7763], ["O", 0.8073, 0.9409, 0.9121], ["N", 0.3992, 0.797, 0.8377], ["Ti", 0.9794, 0.6421, 0.7003], ["Ti", 0.0519, 0.8821, 0.8688], ["O", 0.34, 0.5945, 0.7854], ["O", 0.3512, 0.1764, 0.9588], ["Ti", 0.7569, 0.7531, 0.764], ["O", 0.841, 0.2174, 0.7328], ["Ti", 0.308, 0.8896, 0.8177], ["N", 0.0964, 0.5605, 0.7323], ["O", 0.9161, 0.4372, 0.8514], ["O", 0.1914, 0.0991, 0.7487], ["O", 0.1662, 0.3381, 0.9616], ["Ti", 0.6925, 0.0025, 0.9376], ["Ti", 0.67, 0.1828, 0.6919], ["O", 0.0409, 0.7213, 0.8478], ["O", 0.5299, 0.004, 0.9626], ["O", 0.48, 0.5455, 0.8362], ["O", 0.6193, 0.7828, 0.7832], ["Ti", 0.0005, 0.3452, 0.7545], ["N", 0.8787, 0.9824, 0.7316], ["N", 0.1231, 0.6616, 0.9068], ["O", 0.9921, 0.4829, 0.9629], ["O", 0.1555, 0.8108, 0.6734], ["O", 0.5679, 0.1541, 0.7274], ["O", 0.526, 0.3961, 0.7266], ["O", 0.4857, 0.3017, 0.7825], ["Ti", 0.8668, 0.8489, 0.699], ["O", 0.9974, 0.7984, 0.7213], ["N", 0.8352, 0.1576, 0.9612], ["O", 0.6731, 0.6972, 0.7217], ["La", 0.3322, 0.9266, 0.9283], ["O", 0.1944, 0.7611, 0.7864], ["Ti", 0.5655, 0.2217, 0.8065], ["Ti", 0.0464, 0.3831, 0.836], ["Ti", 0.5136, 0.6631, 0.6945], ["O", 0.6688, 0.8249, 0.6716], ["O", 0.3427, 0.6535, 0.6711], ["Ti", 0.6751, 0.2408, 0.8742], ["O", 0.8303, 0.6759, 0.9623], ["O", 0.2528, 0.9974, 0.8468], ["O", 0.2204, 0.4783, 0.853], ["O", 0.5131, 0.8514, 0.91], ["O", 0.3258, 0.1544, 0.6723], ["N", 0.8954, 0.7272, 0.8956], ["N", 0.1316, 0.8249, 0.9612], ["La", 0.0749, 0.1772, 0.9222], ["Ti", 0.1571, 0.5432, 0.9326], ["N", 0.8311, 0.1699, 0.673], ["Ti", 0.9855, 0.8225, 0.9398], ["Ti", 0.4773, 0.6688, 0.9352], ["O", 0.7788, 0.4134, 0.9036]]}, "definitions": "The barrier for holes is the channel's valence edge less the insulator's, and that for electrons is the insulator's conduction edge less the channel's. By our own rule, the glass's valence edge passes over one filled level for every 20 anions, which in oxides usually puts it 0.2 to 0.7 eV under the highest, and with nitrogen can put it further. Its conduction edge passes over up to as many empty levels that are spread over fewer than ten atoms.", "run_times": ["r²SCAN and HSE06 on the channel's crystal (8 atoms): 8 s on 16 vCPUs (Intel Xeon).", "melt, quench and vibrations of the glass with PET-MAD, 6 runs (106 atoms): 1,909 to 2,407 s each on 4 vCPUs (AMD EPYC).", "r²SCAN relaxation of the glass in the DFT code, 6 runs (106 atoms): 235 to 516 s each on 16 vCPUs (Intel Xeon).", "levels of the glass in the DFT code, once with HSE06 and twice with dielectric-dependent PBE0, 6 runs (106 atoms): 473 to 537 s each on 16 vCPUs (Intel Xeon).", "melt and quench of the insulator on the channel with PET-MAD, 10 runs (274 atoms): 665 to 1,667 s each on 16 vCPUs (AMD EPYC, Intel Xeon).", "r²SCAN relaxation of the stack in the DFT code, 10 runs (370 atoms): 268 to 507 s each on 16 vCPUs (Intel Xeon)."]}